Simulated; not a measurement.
{"formula": "GdScO3", "space_group": "Pnma", "property": "relaxed structure and ground state", "method": {"name": "LDA", "program": "dft", "in_general": "The crystal is relaxed with density functional theory in a plane-wave PAW code, using LDA, the local density approximation, with spin. DFT starts from a learned potential's guess (PET-MAD or PET-OMat) where that lies near the starting structure, and from the starting structure too where the guess goes far. A few collinear magnetic orders are tried wherever a moment survives, and the relaxation keeps the starting symmetry unless such an order lowers it. All this is at 0 K, for perfectly ordered crystals, without zero-point energy, spin–orbit coupling, a Hubbard U or long-range dispersion forces.", "caveats": ["Its PAW files were made for PBE, and in tests two programs' LDA formation energies typically differed by 0.01 eV per atom, and by 0.02 in oxides."]}, "structure": {"cell": {"a": 5.671, "b": 7.807, "c": 5.395}, "sites": [["Gd", "4c", 0.0625, 0.25, 0.4812], ["Sc", "4a", 0, 0, 0], ["O", "4c", 0.4496, 0.25, 0.6234], ["O", "8d", 0.1954, 0.5644, 0.6928]], "relaxed_in": "LDA", "starting_structure": "a measured one from the Crystallography Open Database", "before_relaxation": {"space_group": "Pnma", "cell": {"a": 5.742, "b": 7.926, "c": 5.482}, "sites": [["Gd", "4c", 0.0594, 0.25, 0.4839], ["Sc", "4a", 0, 0, 0], ["O", "4c", 0.4494, 0.25, 0.6201], ["O", "8d", 0.1956, 0.5623, 0.6927]]}}, "values": {"volume_Å3_per_atom": 11.94, "density_g_per_cm3": 6.96, "formation_energy_eV_per_atom": -3.879, "band_gap_eV": 3.43, "least_direct_gap_eV": 3.43, "magnetic_order": "antiferromagnetic", "net_spin_moment_μB_per_formula_unit": 0.0, "largest_atomic_spin_moment_μB": 6.75}, "measured": ["Measured at an unlisted temperature: a = 5.742 Å, b = 7.926 Å and c = 5.482 Å (Zhurnal Neorganicheskoi Khimii 32, 2087, 1987; COD 1539552). The relaxed volume is 4.3% smaller. In the measured cell, the relaxed fractional coordinates put every atom within 0.03 Å of its measured place."], "notes_on_the_results": {"notes": ["Relaxed GdScO₃: space group Pnma, 20 atoms in the primitive cell, 11.94 Å³ per atom, 6.96 g/cm³", "Neighbours: Gd has 8 O at 2.23 to 2.81 Å [1 more O at 3.32 Å]. Sc has 6 O (2 at 2.06 and 4 at 2.08 Å) [ScO₆ octahedron]. O1 has 2 Sc at 2.08 Å and 2 Gd at 2.23 and 2.33 Å. O2 has 2 Sc at 2.06 and 2.08 Å and 3 Gd (1 at 2.26, 1 at 2.53 and 1 at 2.81 Å). The shortest Gd–Sc distance is 3.16 Å, Gd–Gd 3.78 Å and Sc–Sc 3.90 Å.", "Formation energy: −3.879 eV per atom, from hcp Gd (space group P6_3/mmc, antiferromagnetic in LDA, unlike the real metal), hcp Sc (space group P6_3/mmc) and O₂ molecules.", "Magnetism: antiferromagnetic, with no net moment. Spins are opposed in all of the Gd–Gd pairs at 3.78 Å and in all at 3.97 Å. The spins form alternating (110) layers, 2.3 Å apart. The pairs that O bridges at over 140° are Gd–O–Gd at 5.20 Å (154°), all parallel. The moments within atomic spheres, whose radii are about 0.4 of each atom's shortest bond and so grow with it, are Gd ±6.75 μB.", "This is the lowest state found from 14 collinear starts. On the structure relaxed from parallel spins, rougher runs with fewer k-points give the states these energies in meV per Gd, by the share of Gd–Gd pairs that are opposed: this order (all at 3.78 Å, all at 3.97 Å, all at 4.06 Å and none at 5.20 Å), −3.7; all at 3.78 Å, half at 3.97 Å, all at 4.06 Å and half at 5.20 Å, −3.1; all at 3.78 Å, none at 3.97 Å, all at 4.06 Å and all at 5.20 Å, −2.5; half at 3.78 Å, all at 3.97 Å, half at 4.06 Å and half at 5.20 Å, −2.5; parallel, 0. With the full k-points, and relaxed only where that promised a gain, this state lies 3.7 meV per Gd below parallel spins. This order promised next to none, so its structure is the one to which the parallel start relaxed. The list leaves out further states, from −2.2 up.", "Band gap (LDA): 3.43 eV, direct, at Γ."]}, "run_times": {"this_calculation": ["LDA single point, 15 runs (spin-polarised): from 9 s (20 atoms, 24 k-points, light settings) to 35 s (40 atoms, 16 k-points, light settings) on 4 vCPUs, summing to 4.9 min.", "LDA single point, 4 runs (spin-polarised): from 13 s (40 atoms, 16 k-points, light settings) to 67 s (20 atoms, 180 k-points) on 16 vCPUs, summing to 2.7 min.", "LDA relaxation (20 atoms, 36 k-points, spin-polarised, 6 steps): 24 s on 4 vCPUs (Intel Xeon).", "LDA single point with band energies, 2 runs (20 atoms, 180 k-points, spin-polarised): 21 s (bands at 72 k-points) and 38 s (bands at 14 k-points) on 16 vCPUs (AMD EPYC).", "Together these used 80 vCPU-minutes."]}}